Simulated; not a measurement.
{"formula": "BiTiNbO6", "space_group": "P1", "property": "quasiparticle band gap", "method": {"name": "G₀W₀ from r²SCAN, without phonons or spin–orbit coupling, but for the values that name the coupling", "program": "dft", "known_error": "In our tests on 47 oxides of early transition metals, G₀W₀ from r²SCAN was nearly always too wide: by 0.3 eV on average against ten band gaps, and by 1.2 against 37 edges of absorption. With Ti, V or Cr that is probably partly because our basis is incomplete."}, "notes": ["For the gap with spin–orbit coupling, each band edge is moved as the coupling moves it in r²SCAN.", "Excitons absorb light below this gap: by some tens of meV in a covalent semiconductor, by up to several tenths of an eV in an oxide, and by 1 to 4 eV where molecular ions or separate groups, such as NO₂⁻ or VO₄³⁻, hold them.", "The DFT code gives the quasiparticle levels, and our own scripts extrapolate them in plane waves and k-points and interpolate them onto a denser mesh of k-points.", "Coordinates of k are in the reciprocal axes of the conventional cell."], "caution": "Some of these results are doubtful; see the notes after them.", "structure": {"cell": {"a": 5.286, "b": 6.944, "c": 7.569, "alpha": 67.96, "beta": 69.97, "gamma": 81.75}, "sites": [["Bi", "1a", 0, 0, 0], ["Bi", "1a", 0.4645, 0.9902, 0.5027], ["Ti", "1a", 0.0103, 0.3565, 0.2367], ["Ti", "1a", 0.5243, 0.3655, 0.7208], ["Nb", "1a", 0.4336, 0.5996, 0.2819], ["Nb", "1a", 0.9295, 0.5887, 0.7968], ["O", "1a", 0.0111, 0.849, 0.7804], ["O", "1a", 0.1565, 0.6586, 0.1667], ["O", "1a", 0.1975, 0.3765, 0.9472], ["O", "1a", 0.2458, 0.5778, 0.5661], ["O", "1a", 0.2853, 0.2934, 0.3489], ["O", "1a", 0.4188, 0.1124, 0.739], ["O", "1a", 0.5664, 0.8641, 0.188], ["O", "1a", 0.6477, 0.6586, 0.6898], ["O", "1a", 0.7082, 0.4281, 0.4384], ["O", "1a", 0.7355, 0.5167, 0.0835], ["O", "1a", 0.7966, 0.2865, 0.8293], ["O", "1a", 0.8782, 0.0978, 0.3176]], "relaxed_in": "r²SCAN", "starting_structure": "a calculated one from the Materials Project"}, "values": {"band_gap_eV": 4.11, "gap_type": "indirect", "valence_top_at": "zone-boundary point k = (0, 0.5, 0)", "conduction_bottom_at": "Γ", "least_direct_gap_eV": 4.18, "least_direct_gap_at": "Γ", "numerical_error_eV": 0.07, "quasiparticle_weight_at_valence_top": 0.76, "quasiparticle_weight_at_conduction_bottom": 0.76, "gap_between_the_same_states_in_r²SCAN_eV": 2.88, "gap_between_the_same_states_with_bare_exchange_eV": 12.9, "band_gap_with_spin_orbit_eV": 3.88, "conduction_bottom_with_spin_orbit_at": "zone-boundary point k = (0.5, 0, 0.5)", "least_direct_gap_with_spin_orbit_eV": 4.07}, "ground_state": {"method": "r²SCAN", "program": "dft", "energy_above_hull_meV_per_atom": 10, "band_gap_eV": 2.87, "band_gap_with_spin_orbit_eV": 2.64, "magnetic_order": "none"}, "notes_on_the_results": {"notes": ["In r²SCAN the valence-band top is at a point near k = (0.14, 0.29, 0.46), where G₀W₀'s band is too near its own top to tell which is higher.", "On 24 k-points, with the screening and the empty bands cut off at 100 eV, G₀W₀'s gap is an unconverged 3.93 eV. Extrapolating the mesh, from 12 and 24 points, changes that by −0.01 eV. Extrapolating the basis, by runs with harder PAW files and cutoffs of up to 260 eV on a coarser mesh, and by a remainder that is fitted to higher cutoffs in small cells, changes it by +0.19 eV. The numerical error is about ±0.07 eV, mostly from the basis."]}, "run_times": {"this_property": ["G₀W₀@r²SCAN quasiparticle energies with their ground state, 4 runs (18 atoms): from 13 s (2 k-points, 625 bands, 100 eV screening cutoff) to 83 s (12 k-points, 625 bands, 100 eV screening cutoff) on 4 vCPUs (AMD EPYC), summing to 2.9 min.", "G₀W₀@r²SCAN quasiparticle energies with their ground state, 2 runs (18 atoms): 39 s (2 k-points, 2,387 bands, 260 eV screening cutoff) and 70 s (24 k-points, 625 bands, 100 eV screening cutoff) on 16 vCPUs (AMD EPYC).", "r²SCAN single point with band energies, 2 runs (18 atoms, 45 k-points): 21 s (bands at 3 k-points) and 23 s (bands at 14 k-points) on 4 vCPUs (Intel Xeon 6975P-C).", "r²SCAN+SOC single point with band energies (18 atoms, 45 k-points, with a search for the band edges over many further k-points): 4 s on one H100 GPU.", "Together these used 44 vCPU-minutes and 4 s of an H100."]}}